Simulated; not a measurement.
{"formula": "Eu4Sb2O", "space_group": "I4/mmm", "property": "optical response and colour of a metal", "method": {"name": "r²SCAN+rVV10", "program": "dft", "known_error": "In our tests on 21 metals, its reflectance near 633 nm missed the measured one by 4 percentage points in the median, but by 19 to 28 in copper, TiN and AuAl₂, and in an earlier test by 38 in VN."}, "notes": ["The spectrum is that of independent particles, without local fields or spin–orbit coupling. The free electrons' damping isn't calculated, but taken as 0.1 eV. The transitions between bands are smeared by 0.1 eV, and their lifetimes, which would smooth peaks and dips, are left out.", "A reflectance is a flat surface's at normal incidence, and the colour is that of its mirror reflection in daylight. They and ε are means over polarisations. The film is free-standing and has that mean ε, and the sunlight is AM1.5G. The sphere is far smaller than the wavelength, and a value for a range is a mean over photon energy.", "These are the figures of the magnetic order that is given, and can change much with that order. The plasma energy and colour can be far off if the moments are false. r²SCAN+rVV10 misplaces the f levels of Eu, so the transitions from or to them are unreliable.", "The remaining notes are on the crystal's structure and ground state.", "r²SCAN can make the volume of a compound of divalent Eu 5% too small."], "caution": "Some of these results are doubtful; see the notes after them.", "structure": {"cell": {"a": 4.839, "c": 16.73}, "sites": [["Eu", "4c", 0, 0.5, 0], ["Eu", "4e", 0, 0, 0.1661], ["Sb", "4e", 0, 0, 0.3618], ["O", "2a", 0, 0, 0]], "relaxed_in": "r²SCAN+rVV10", "starting_structure": "a calculated one from the Materials Project"}, "values": {"unscreened_plasma_energy_of_free_electrons_eV": null, "polarisation_of_plasmon_and_onset": "none, as they are those of the mean ε", "lowest_plasmon_eV": null, "interband_onset_eV": null, "reflectance_percent": {"450 nm": 35, "550 nm": 29, "633 nm": 27, "650 nm": 27}, "permittivity_at_633_nm": {"ε1": 7.5, "ε2": 4.8}, "interband_ε2": {"0.5 eV": 17, "0.75 eV": 17, "1 eV": 10, "1.25 eV": 6.0, "1.5 eV": 5.3, "2 eV": 4.8, "3 eV": 9.0, "5 eV": 7.1}, "colour_CIELAB": {"L*": 61, "a*": -1, "b*": -6, "C*": 6}, "sunlight_absorbed_by_an_opaque_piece_percent": 68, "daylight_through_a_10_nm_film_percent": 54, "width_of_hyperbolic_range_eV": 0.0, "absorption_of_a_small_sphere_in_water_um2_per_um3": {"400 to 700 nm": 10, "700 to 1350 nm": 7.0}, "mean_interband_ε2_from_800_to_2500_nm": 11}, "ground_state": {"method": "r²SCAN+rVV10", "program": "dft", "energy_above_hull_meV_per_atom": 0, "magnetic_order": "ferromagnetic"}, "notes_on_the_results": {"notes": ["In this method it is a semimetal, whose few free carriers depend on how the Fermi level is smeared. Their plasma energy comes out about 0.5 eV (0.4 across c and 0.5 along c), which is too rough to count as a value, and the plasmon gets none either.", "Up to 8 eV, the mean ε₂ of the transitions between bands has a local peak of 9.3 at 2.9 eV. It is already over 1 at 0.3 eV, the lowest energy that is looked at, so no onset is given.", "At 633 nm, depending on the polarisation, it reflects 28% across c and 25% along c, a contrast of 3 points.", "Between 0.5 and 5 eV, a small sphere of it in water absorbs with its most prominent peak at 1.10 eV, where its cross-section for each volume is 8.1 μm² per μm³ and ε is 3.6 + 8.0i. By 5 eV that cross-section has risen further, to 48. The sphere's plasmon needs ε₁ near −3.5 and a small ε₂.", "From 5.43 eV to 6.26 eV, ε₁ is negative for one polarisation and positive for another. But to count as hyperbolic it has to be larger in size than ε₂ in both, and no such range is 0.05 eV wide. Within that stretch it comes nearest at 5.91 eV, where ε is −1.5 + 6.8i across c and 1.6 + 7.4i along c.", "The remaining notes are on the crystal's structure and ground state.", "r²SCAN puts europium's filled 4f states too high, which often closes a gap, and then makes its magnetic order unreliable. In that functional the crystal's electrons nearly fill whole bands, so the real one may well be a semiconductor.", "Spin–orbit coupling takes the ground state's density of states at the Fermi level from 0.08 to 0.22 per eV per atom.", "r²SCAN+rVV10 can choose the wrong magnetic order in a metal."]}, "run_times": {"this_property": ["r²SCAN+rVV10 single point with independent-particle optics (7 atoms, 512 k-points, 102 empty bands, spin-polarised): 22 min on 16 vCPUs (AMD EPYC)."]}}